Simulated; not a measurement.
{"formula": "IrGa4Al", "space_group": "I4/mcm", "property": "relaxed structure and formation energy", "method": {"name": "r²SCAN", "program": "dft", "known_error": "On alloys and other crystals with few anions or none in our tests, it missed measured formation enthalpies by 0.05 eV per atom and volumes by 1.5% on average. Its competing phases and elements may have used any of our builds. Put on one zero, their energies agreed within 0.13 meV per atom in nine of ten, but about one magnetic run in fifty ended in another state."}, "notes": ["A learned potential took the relaxation's first steps, and DFT finished it. No distortion of lower symmetry was looked for, except any that an order of spins or orbitals brings, so the crystal may be unstable against one.", "The values with spin–orbit coupling rest on a further run, with no atom moved. All the others leave it out.", "The hull is built from a list of measured and predicted phases of these elements, in the same method. Most of those were relaxed by a learned potential and then loosely by DFT, which in a few left the potential's cell as it was.", "In our tests the cohesive energies of 22 transition metals missed by 0.4 eV per atom on average, and a compound carries its elements' errors in proportion.", "The states at the Fermi level are averaged over about 0.1 eV.", "The formation energy is relative to fcc Ir, α-Ga and fcc Al.", "Our list of phases has no other structure of this formula, so none was compared."], "structure": {"cell": {"a": 6.445, "c": 9.595}, "sites": [["Ir", "4a", 0, 0, 0.25], ["Ga", "16l", 0.1496, 0.6496, 0.142], ["Al", "4c", 0, 0, 0]], "relaxed_in": "r²SCAN", "before_relaxation": {"source": "a calculated one from the Alexandria database", "space_group": "I4/mcm", "cell": {"a": 6.466, "c": 9.804}, "sites": [["Ir", "4a", 0, 0, 0.25], ["Ga", "16l", 0.1495, 0.6495, 0.14], ["Al", "4c", 0, 0, 0]]}}, "values": {"formation_energy_eV_per_atom": -0.347, "energy_above_hull_meV_per_atom": 20, "cohesive_energy_eV_per_atom": 4.03, "band_gap_eV": 0.0, "states_at_fermi_level_per_eV_per_atom": 0.39, "unenhanced_sommerfeld_coefficient_mJ_per_K2_per_mol_of_atoms": 0.91, "density_g_per_cm3": 8.3, "volume_Å3_per_atom": 16.6, "magnetic_order": "none", "formation_energy_with_spin_orbit_eV_per_atom": -0.34, "band_gap_with_spin_orbit_eV": 0.0, "states_at_fermi_level_with_spin_orbit_per_eV_per_atom": 0.39, "dimensions_of_bonding": 3, "is_polar": false, "nearest_neighbours_Å": {"Ir–Al": 2.4, "Ir–Ga": 2.67}, "neighbours": {"Ir": "2 Al at 2.40 Å (180° apart) and 8 Ga at 2.67 Å", "Ga": "2 Ir at 2.67 Å, 5 Ga (2 at 2.73, 1 at 2.76 and 2 at 2.83 Å) and 2 Al at 2.81 Å", "Al": "2 Ir at 2.40 Å (180° apart) and 8 Ga at 2.81 Å"}, "lowest_mixture_of_other_formulas": [{"formula": "Ir3Ga16", "space_group": "Ccce", "share_of_atoms": 0.528, "formation_energy_eV_per_atom": -0.278, "structure_is_by_analogy": true}, {"formula": "IrAl2", "space_group": "Cmcm", "share_of_atoms": 0.25, "formation_energy_eV_per_atom": -0.881, "structure_is_by_analogy": true}, {"formula": "Ga", "share_of_atoms": 0.222}], "energy_above_that_mixture_meV_per_atom": 20}, "notes_on_the_results": {"notes": ["The relaxed crystal is itself among the listed phases, one from Alexandria.", "No moments survive from a start with parallel spins."]}, "run_times": {"relaxation_and_ground_state": ["The learned potential PET-MAD, first guess at the structure, which DFT may not use (12 atoms): 16 s on 4 vCPUs (AMD EPYC).", "r²SCAN single point, 4 runs (12 atoms): from 13 s (75 k-points, spin-polarised) to 21 s (200 k-points, spin-polarised, light settings) on 4 vCPUs (Intel Xeon), summing to 64 s.", "r²SCAN relaxation, 2 runs (12 atoms, 5 steps): 10 s (432 k-points) and 14 s (200 k-points) on 16 vCPUs.", "r²SCAN single point with band energies (12 atoms, 6×6×6 k-mesh, bands at 106 k-points): 7 s on 16 vCPUs (AMD EPYC).", "r²SCAN single point with density of states (12 atoms, 5×5×5 k-mesh, 10×10×10 k-mesh for the density of states): 4 s on 16 vCPUs (AMD EPYC).", "r²SCAN+SOC single point with density of states (12 atoms, 5×5×5 k-mesh, 10×10×10 k-mesh for the density of states): 24 s on 16 vCPUs (AMD EPYC).", "Together these used 21 vCPU-minutes."]}}